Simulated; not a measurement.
{"title": "Diffusion of Hf through Ta₂C, by Ta vacancies", "series": ["Guests in Ta₂C, on the Ta site", "Hf in conducting carbides, on a metal's site"], "method": "Plane-wave PAW DFT in our DFT code, in a neutral periodic cell of the ideal crystal, of fixed size, at 0 K, with no zero-point energy or spin–orbit coupling. The learned potential PET-OMat-S 1.0 proposed starting structures, and gives none of the values. r²SCAN relaxed them with quicker settings: a 2×2×2 k-mesh, a smearing of 0.2 eV, coarser grids, larger cores for a host's late metals, and plane waves that fade out around 390 eV. r²SCAN's energies are single points at those structures, on a 6×6×6 mesh (interpolated from a coarser one) with that cutoff at 390 eV and a search for lower electronic and magnetic states, and are extrapolated from a smearing of 0.1 eV to none. PBEsol, RPBE and optB86b-vdW gave single points on the coarse mesh, with spin only where r²SCAN has moments and with those structures stretched to each one's own lattice, and take r²SCAN's correction for the mesh. Tantalum has 13 valence electrons.", "search": "The potential found 16 forms and tried 80 paths between them. r²SCAN then made 15 relaxations, screened the saddles that could matter by single points, and made 9 climbing-image elastic bands, from bent starts. No saddle's vibrations were calculated. The search allows one vacancy, within 5.5 Å of the guest, and at most one host atom on a wrong site, so it leaves out clusters of vacancies. This is diffusion through the perfect lattice, while in a real film grain boundaries are often much faster.", "definitions": "The migration barrier is the highest saddle of the lowest path found on which the guest can travel without end, over the defect's lowest form. The pair has to travel as a whole, so the vacancy must also get round the guest, or leave it and come back. A binding energy is positive where the two attract. The activation energies are the highest saddle over the lone guest on its site, with and without the cost of making the vacancy, and hold at low temperature while few guests are paired. But where a vacancy costs less than the binding energy, most guests on these sites are paired in equilibrium, so the one with equilibrium vacancies counts from the pair, and equals the migration barrier. Clusters aren't allowed for. A guest that prefers another sort of site has to pay that difference too. A removed host atom goes to a reservoir at either of two limits. Each is where the host meets that pure element (body-centred cubic Ta; diamond) or, if that comes first, where the other element's vacancies cost nothing. Each method has its own limits, which are named as in r²SCAN. These are outer bounds, which ignore antisites, the host's other compounds and any that the guest would form. A relaxation volume is by how much the defect would swell the crystal at a fixed shape (which the bulk modulus also assumes), and directions are on the conventional cell's three axes.", "known_errors": "Against measurements, the main method's activation energies with equilibrium vacancies, taken at a pure element's chemical potential or midway between the two and not at these records' narrower limits, were 51% off on average (2.25 eV, and at worst 101% too high, for Mo in MoSi₂) for 10 cases in TiC, ZrC, NbC, NiAl, MoSi₂, TiSi₂, CoSi₂ and TiN, and 9 were too high. That misses our mark for the values. The other functionals erred alike. The cell's size and the search's limits explain a part. The rest, which wasn't tested, is probably that real samples are off stoichiometry, and diffuse by clusters of defects or along boundaries. So diffusion in a real film may be many decades faster. The barrier wasn't checked apart from the other terms. In tests, a final mesh 1.6 times as dense moved 9 barriers by 0.01 eV on average (0.4% of their size, and 0.03 eV at most), and 21 vacancies' formation energies by 0.03 eV on average (1.4% of their size, and 0.13 eV at most). Cells of twice the size moved 14 barriers by 0.09 eV on average (3.0% of their size, and 0.39 eV at most), and 12 vacancies' formation energies by 0.07 eV on average (2.3% of their size, and 0.29 eV at most). VASP in our DFT code's place moved 7 barriers by 0.01 eV on average (0.3% of their size, and 0.02 eV at most), and 4 vacancies' formation energies by 0.01 eV on average (0.3% of their size, and 0.02 eV at most). The search can miss a lower path or form. Of 53 routes that a test searched again, twice as hard and with other potentials, 4 ended with a saddle or a resting form over 0.1 eV lower, and 2 with one that much higher, by up to 23% of the barrier. Binding energies are less sure in proportion. The denser mesh moved 7 of them by 0.03 eV on average (9% of their size, and 0.06 eV at most), and the larger cells moved 10 by 0.04 eV (10%, and 0.14 eV at most).", "host": {"name": "Ta₂C", "structure": "anti-CdI₂ type", "space_group": "P-3m1 (164)", "r²SCAN lattice constants, Å": [3.11, 3.11, 4.942], "r²SCAN bulk modulus, GPa": 270, "supercell": "108 sites, at least 11.85 Å from their images", "formation energy, eV per atom": {"r²SCAN": -0.73, "PBEsol": -0.67, "RPBE": -0.66, "optB86b-vdW": -0.66}, "r²SCAN mean Bader charges, e": {"Ta": 1.0, "C": -2.01}, "r²SCAN chemical potentials, in eV from the pure elements'": {"Ta-rich": {"Ta": 0.0, "C": -2.19}, "C-rich": {"Ta": -1.1, "C": 0.0}}}, "values": {"migration barrier, eV": {"r²SCAN": 3.45, "PBEsol": 3.47, "RPBE": 3.35, "optB86b-vdW": 3.3}, "vacancy's formation energy, eV": {"against pure Ta": {"r²SCAN": 5.46, "PBEsol": 5.68, "RPBE": 5.16, "optB86b-vdW": 5.49}, "Ta-rich": {"r²SCAN": 5.46, "PBEsol": 5.68, "RPBE": 5.16, "optB86b-vdW": 5.49}, "C-rich": {"r²SCAN": 4.36, "PBEsol": 4.68, "RPBE": 4.17, "optB86b-vdW": 4.5}}, "activation energy with equilibrium vacancies, eV": {"Ta-rich": {"r²SCAN": 8.76, "PBEsol": 8.89, "RPBE": 8.3, "optB86b-vdW": 8.58}, "C-rich": {"r²SCAN": 7.66, "PBEsol": 7.89, "RPBE": 7.31, "optB86b-vdW": 7.58}}, "binding energy of the lowest pair, eV": {"r²SCAN": 0.15, "PBEsol": 0.26, "RPBE": 0.2, "optB86b-vdW": 0.22}, "activation energy at a fixed concentration of vacancies, eV": {"r²SCAN": 3.3, "PBEsol": 3.21, "RPBE": 3.15, "optB86b-vdW": 3.08}, "r²SCAN binding energy of a pair 5.34 Å apart, partly with the quicker settings, eV": -0.02, "the path's highest hop that moves the guest": {"in which": "the guest moves 2.84 Å", "its top over the lowest pair, eV": {"r²SCAN": 2.2, "PBEsol": 2.16, "RPBE": 2.09, "optB86b-vdW": 2.07}}, "directions": "That barrier is for travel within the (0 0 1) plane or any equivalent. A vacancy that goes further than 5.5 Å from the guest wasn't tried, and might open more directions at that barrier."}, "rates": {"about": "Each is log₁₀ of a rate in s⁻¹, as ν exp(−E/kT) with that functional's energy. ν is 3.1 THz, the frequency in a sine-shaped well of the limiting hop's r²SCAN height, length and mass. That leaves out the entropy and the number of equivalent hops, which can add two or more decades, and an error of 0.1 eV is 0.75 decades at 400 °C.", "one pair's passages over the highest saddle": {"100 °C": {"r²SCAN": -34.1, "PBEsol": -34.4, "RPBE": -32.7, "optB86b-vdW": -32.1}, "400 °C": {"r²SCAN": -13.3, "PBEsol": -13.5, "RPBE": -12.6, "optB86b-vdW": -12.2}, "800 °C": {"r²SCAN": -3.7, "PBEsol": -3.8, "RPBE": -3.2, "optB86b-vdW": -3.0}}}, "the lowest form, in r²SCAN": {"form": "The guest is on a site of Ta, 0.1 Å from its centre. Empty site: Ta (2.9 Å from the guest).", "guest's nearest atoms' distances, Å": {"C": [2.25, 2.25, 2.28]}, "guest's moment, μB": 0.16, "relaxation volume, Å³": 0.2, "atoms around the guest (x y z from it, Å)": "C -0.04 1.80 1.35; C 1.54 -0.93 1.35; C -1.60 -0.92 1.33; Ta -0.01 -1.83 -2.40; Ta -1.59 0.91 -2.40; Ta 1.53 2.70 0.10; Ta 3.10 -0.03 0.10; Ta 1.52 -2.71 0.08; Ta -1.59 2.67 0.08; Ta 1.52 0.88 2.59; Ta -1.58 -2.72 0.08; Ta -3.14 -0.01 0.08; Ta -0.03 -1.81 2.58; Ta -1.58 0.87 2.58"}, "the highest saddle, in r²SCAN": {"on a hop in which": "an atom of Ta moves 3.09 Å", "that atom's nearest atoms' distances, Å": {"Ta": [2.7, 2.74, 2.78, 3.31, 3.33, 3.43, 3.48], "Hf": [2.79], "C": [2.81, 2.84, 2.92, 2.96]}, "guest's nearest atoms' distances, Å": {"C": [2.21, 2.23, 2.24], "Ta": [2.79]}, "guest's moment, μB": 0.0, "relaxation volume, Å³": -0.1, "atoms around the guest (x y z from it, Å)": "C -1.53 -0.93 1.30; C 1.62 -0.90 1.24; C 0.05 1.83 1.30; Ta 2.48 0.48 -1.19; Ta -1.44 0.91 -2.47; Ta 0.15 -1.78 -2.45; Ta -3.06 -0.01 0.01; Ta -1.49 0.89 2.53; Ta -1.47 -2.71 0.01; Ta 1.64 0.87 2.46; Ta -1.50 2.70 0.03; Ta 1.65 -2.63 0.01; Ta 0.06 -1.81 2.53; Ta 1.59 2.76 0.05"}, "path": {"about": "Energies here are r²SCAN's with the quicker settings, over form A, which is the lowest with the final ones. These hops can be repeated without end, and each round advances the guest by 1.56 Å along [1 0 0] on average.", "forms": {"A": {"energy, eV": 0.0, "form": "The guest is on a site of Ta, 0.1 Å from its centre. Empty site: Ta (2.9 Å from the guest)."}, "B": {"energy, eV": 0.26, "form": "The guest is on a site of Ta, 0.07 Å from its centre. Empty site: Ta (3.0 Å from the guest)."}, "C": {"energy, eV": 0.26, "form": "The guest is on a site of Ta, 0.04 Å from its centre. Empty site: Ta (4.3 Å from the guest)."}}, "hops": [{"from": "A", "to": "B", "in which": "an atom of Ta moves 3.09 Å", "top, eV": 3.48}, {"from": "B", "to": "C", "in which": "an atom of Ta moves 3.01 Å", "top, eV": 3.42}, {"from": "C", "to": "B", "in which": "an atom of Ta moves 3.01 Å", "top, eV": 3.42}, {"from": "B", "to": "A", "in which": "an atom of Ta moves 3.09 Å", "top, eV": 3.48}, {"from": "A", "to": "A", "in which": "the guest moves 2.84 Å", "top, eV": 2.22}]}, "run_times": ["r²SCAN relaxation of the perfect supercell, in our DFT code (108 atoms): 64 s on 16 vCPUs (AMD EPYC).", "r²SCAN single points at the full cutoff, on the fine mesh with a search for lower electronic states, and on the coarse mesh, in our DFT code, 2 runs (107 to 108 atoms): 641 to 657 s each on 16 vCPUs (AMD EPYC).", "single points in PBEsol, RPBE, optB86b-vdW, in our DFT code, 2 runs (107 to 108 atoms): 102 to 114 s each on 8 vCPUs (AMD EPYC).", "relaxations of a reference crystal or molecule in each functional, in our DFT code, 8 runs (1 to 8 atoms): 4 to 23 s each on 8 vCPUs (AMD EPYC).", "a search for forms and paths with the learned potential PET-OMat-S 1.0, which only proposes structures (107 atoms): 457 s on 8 vCPUs (Intel Xeon).", "a stretch of the search for the lowest path, which is many r²SCAN relaxations and elastic bands, in our DFT code (107 atoms): 253 s on one H100.", "r²SCAN single points at the full cutoff, on the fine mesh with a search for lower electronic states, and on the coarse mesh, in our DFT code, 6 runs (107 to 108 atoms): 27 to 70 s each on one H100.", "single points in PBEsol, RPBE, optB86b-vdW, in our DFT code, 2 runs (107 to 108 atoms): 10 to 38 s each on one H100.", "a search for single sites' forms with the learned potential PET-OMat-S 1.0, which only proposes structures, 2 runs (107 to 108 atoms): 56 to 214 s each on 4 vCPUs (AMD EPYC, Intel Xeon).", "r²SCAN relaxations of one site, in our DFT code, 2 runs (107 to 108 atoms): 92 to 220 s each on 8 vCPUs (AMD EPYC, Intel Xeon 6975P-C)."]}